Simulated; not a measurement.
{"formula": "Co5PdS8", "space_group": "F-43m", "property": "plasma frequency and Fermi velocity", "method": {"name": "r²SCAN", "program": "The DFT code and BoltzTraP2 26.3.1", "known_error": "In our tests on 28 metals, its plasma frequencies missed the measured ones by 13% in the median and were mostly too high, most of all in the magnets Fe and FeSn, at 1.7 and 2.6 times the measured."}, "notes": ["BoltzTraP2 interpolated the bands from 249 irreducible k-points. The sums over the Fermi surface are at 300 K, without spin–orbit coupling. The plasma frequency is Drude's, unscreened. All electrons are taken to have one mean free path λ, which isn't calculated. Correlations that make electrons heavier are left out.", "These are the figures of the magnetic order that is given, and can change much with that order.", "The remaining notes are on the crystal's structure and ground state.", "Without a U, r²SCAN can turn an insulating sulfide or selenide with moments into a metal, as r²SCAN did GaV₄S₈ in our tests, though most such metals had no gap in HSE06 either.", "r²SCAN can give a metal moments that are too large, or that the real one lacks, and can choose the wrong order."], "values": {"plasma_frequency_eV": 1.44, "rms_fermi_velocity_1e5_m_per_s": 1.83, "resistivity_times_mean_free_path_1e-16_ohm_m2": 51.7, "spin_polarisation_of_current_percent": 84}, "structure": {"cell": {"a": 9.485}, "sites": [["Co", "4a", 0, 0, 0], ["Co", "16e", 0.6246, 0.6246, 0.6246], ["Pd", "4c", 0.25, 0.25, 0.25], ["S", "16e", 0.3906, 0.3906, 0.3906], ["S", "16e", 0.8641, 0.8641, 0.8641]], "relaxed_in": "r²SCAN", "starting_structure": "a calculated one from the Alexandria database"}, "ground_state": {"method": "r²SCAN", "program": "dft", "energy_above_hull_meV_per_atom": 27, "magnetic_order": "ferromagnetic"}, "notes_on_the_results": {"notes": ["The mean plasma frequency is 1.38 eV for the majority spin and 0.41 eV for the minority spin, which add in squares. In these sums the two spins have 0.31 and 0.05 states per eV and atom, with root-mean-square velocities of 1.88 and 1.43 × 10⁵ m/s. With one relaxation time, the current's spin polarisation is 84%, in favour of the majority spin."]}, "run_times": {"this_property": ["r²SCAN single point with band energies, 7 runs (14 atoms, 8×8×8 k-mesh, spin-polarised): from 16 s (bands at 20 k-points) to 70 s (bands at 320 k-points) on 16 vCPUs (AMD EPYC), summing to 5.0 min.", "BoltzTraP2, band interpolation and Boltzmann transport, 4 runs (14 atoms): from 4 s (11 bands, 20 irreducible k-points) to 5 s (12 bands, 249 irreducible k-points) on 4 vCPUs (Intel Xeon), summing to 18 s.", "Together these used 81 vCPU-minutes."]}}